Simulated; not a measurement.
{"formula": "CsCuUTe3", "space_group": "Cmcm", "property": "orbital make-up of the electronic states", "method": {"name": "r²SCAN+rVV10, with Löwdin's projections of the states", "program": "our DFT code", "known_error": "In our tests on 61 crystals, our DFT code and VASP agreed within 0.05 eV on a centre and 1 point on a share nine times in ten, but another choice of orbitals often changes a share by 10 to 60% of itself, and typically moves a centre by 0.1 eV, or by 0.3 for an early metal's d and 0.7 for a metal's p."}, "notes": ["Our DFT code projects the states on free atoms' orbitals, made orthogonal by Löwdin's method, and our own script averages over energy, so counts and shares are approximate.", "A shell's centre is the mean energy of the middle 80% of its filled states, over all its element's atoms, and its marks are the means around their 10% and 90% points. Its count includes its share of the bonds, so a formally empty shell has one too.", "Energies are from the valence-band top, and states are counted down to −12 eV, or −17 for Cs 5p, U 6d, Te 5s and Te 5p. A shell may have gaps between its marks, so its centre is a mean and needn't be a level. Weight in a distant band can pull a mark far out, and the centre too.", "In reality the 5f states of U are much changed by spin–orbit coupling and by correlation, which are left out, so their figures are only a rough guide.", "The shares of the highest filled and the lowest empty state are means over any states that are degenerate with them. Those within 0.3 eV can differ, since a flatter band nearby can outweigh that state.", "The rest of the states lies in shells that aren't named, such as most elements' outer s, or in no orbital, as between the atoms. Most metals' empty p shells aren't projected on, so their neighbours' counts and shares take in part of that weight.", "The empty d shell of Cs isn't projected on, so the other atoms' shares take in part of that weight.", "The d shell of U is wide enough to take in part of the neighbours' states, so its weight in the filled states can be too high.", "These states are calculated without spin–orbit coupling, which would split Cs 5p and Te 5p.", "The remaining notes are on the crystal's structure and ground state.", "A partly filled 5f shell has several states in r²SCAN, and a calculation can end in one that is up to 0.1 eV per atom above the lowest, with another gap and another ranking of the magnetic orders.", "The ground state's moments on uranium are the spins alone, without the orbital moments that spin–orbit coupling brings. The real moments on uranium, and their order, may be quite different, or they may vanish.", "With moments on an open 5f shell, the gap in r²SCAN+rVV10 was typically one to two thirds of HSE06's in our tests, both without spin–orbit coupling, which may narrow them.", "r²SCAN+rVV10 can choose the wrong magnetic order, or give one to a crystal that really has none."], "caution": "The crystal's structure or ground state is in some doubt; see the notes after the results.", "values": {"filled_shells": {"Cs 5p": {"electrons_per_atom": 6.0, "centre_eV": -8.67, "lower_mark_eV": -8.9, "upper_mark_eV": -8.5}, "Cu 3d": {"electrons_per_atom": 9.8, "centre_eV": -2.14, "lower_mark_eV": -3.0, "upper_mark_eV": -0.9}, "U 6d": {"electrons_per_atom": 2.5, "centre_eV": null, "lower_mark_eV": null, "upper_mark_eV": -1.1}, "U 5f": {"electrons_per_atom": 3.0, "centre_eV": -0.51, "lower_mark_eV": -1.8, "upper_mark_eV": -0.1}, "Te 5s": {"electrons_per_atom": 1.7, "centre_eV": -10.67, "lower_mark_eV": -11.2, "upper_mark_eV": -8.6}, "Te 5p": {"electrons_per_atom": 4.6, "centre_eV": -2.19, "lower_mark_eV": -3.8, "upper_mark_eV": -0.7}}, "shares_within_0.3_eV_of_the_valence_band_top_percent": {"U 5f": 78, "Te 5p": 17, "Cu 3d": 2, "U 6d": 1, "the rest": 1}, "shares_within_0.3_eV_of_the_conduction_band_bottom_percent": {"U 5f": 78, "Te 5p": 12, "U 6d": 4, "Cu 3d": 2, "Te 5s": 1, "the rest": 3}, "shares_of_the_highest_filled_state_percent": {"U 5f": 70, "Te 5p": 27, "Cu 3d": 2, "the rest": 1}, "shares_of_the_lowest_empty_state_percent": {"U 5f": 83, "U 6d": 6, "Te 5p": 6, "Cu 3d": 2, "the rest": 2}}, "structure": {"cell": {"a": 4.34, "b": 16.757, "c": 11.455}, "sites": [["Cs", "4c", 0, 0.2583, 0.25], ["Cu", "4c", 0, 0.535, 0.25], ["U", "4a", 0, 0, 0], ["Te", "4c", 0, 0.9429, 0.25], ["Te", "8f", 0, 0.3769, 0.562]], "relaxed_in": "r²SCAN+rVV10", "starting_structure": "a calculated one from the Materials Project"}, "ground_state": {"method": "r²SCAN+rVV10", "program": "our DFT code", "energy_above_hull_meV_per_atom": 0, "magnetic_order": "antiferromagnetic"}, "notes_on_the_results": {"notes": ["Part of U 6d lies far down, among the s bands, which pull its lower mark down to −10.6 eV, and can pull its centre too, which comes out at −3.34 eV, so neither is given as a value.", "The highest energy at which Cs 5p holds most of the states is −8.45 eV, and the next band begins 3.65 eV above that.", "The remaining notes are on the crystal's structure and ground state.", "The ground state's band edges weren't searched for again with spin–orbit coupling, so its gap with that may be too wide."]}, "run_times": {"this_property": ["Our DFT code, r²SCAN+rVV10 single point with density of states (24 atoms, 48 k-points, 245-point k-mesh for the density of states, spin-polarised): 14 min on 16 vCPUs (AMD EPYC)."]}}